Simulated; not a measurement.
{"formula": "MgIn6Ga8", "space_group": "R-3", "property": "relaxed structure and formation energy", "method": {"name": "r²SCAN", "program": "dft", "known_error": "On alloys and other crystals with few anions or none in our tests, it missed measured formation enthalpies by 0.05 eV per atom and volumes by 1.5% on average. Its competing phases and elements may have used any of our builds. Put on one zero, their energies agreed within 0.13 meV per atom in nine of ten, but about one magnetic run in fifty ended in another state."}, "notes": ["DFT took every step of the relaxation. No distortion of lower symmetry was looked for, except any that an order of spins or orbitals brings, so the crystal may be unstable against one.", "The hull is built from a list of measured and predicted phases of these elements, in the same method. Most of those were relaxed by a learned potential and then loosely by DFT, which in a few left the potential's cell as it was.", "The states at the Fermi level are averaged over about 0.1 eV.", "A label such as Ga1 counts that element's sites, in the structure's order.", "The formation energy is relative to hcp Mg, tetragonal In and α-Ga.", "Our list of phases has no other structure of this formula, so none was compared."], "caution": "Some of these results are doubtful; see the notes after them.", "structure": {"cell": {"a": 8.836, "c": 14.467}, "sites": [["Mg", "3a", 0, 0, 0], ["In", "18f", 0.1646, 0.2439, 0.1901], ["Ga", "6c", 0, 0, 0.4108], ["Ga", "18f", 0.0974, 0.7918, 0.6683]], "relaxed_in": "r²SCAN", "before_relaxation": {"source": "a calculated one from the Alexandria database", "space_group": "R-3", "cell": {"a": 8.131, "c": 17.849}, "sites": [["Mg", "3a", 0, 0, 0], ["In", "18f", 0.0501, 0.2571, 0.1376], ["Ga", "6c", 0, 0, 0.4225], ["Ga", "18f", 0.022, 0.774, 0.6921]]}}, "values": {"formation_energy_eV_per_atom": 0.036, "energy_above_hull_meV_per_atom": 76, "cohesive_energy_eV_per_atom": 2.55, "band_gap_eV": 0.0, "states_at_fermi_level_per_eV_per_atom": 0.43, "unenhanced_sommerfeld_coefficient_mJ_per_K2_per_mol_of_atoms": 1.02, "density_g_per_cm3": 6.47, "volume_Å3_per_atom": 21.74, "magnetic_order": "none", "dimensions_of_bonding": 3, "is_polar": false, "nearest_neighbours_Å": {"Ga–Ga": 2.58, "Mg–Ga": 2.81, "In–Ga": 2.99}, "neighbours": {"Mg": "6 Ga at 2.81 Å and 6 In at 3.34 Å [cuboctahedron]", "In": "6 Ga at 2.99 to 3.39 Å, 4 In (2 at 3.30 and 2 at 3.33 Å) and 1 Mg at 3.34 Å", "Ga1": "4 Ga (1 at 2.58 and 3 at 2.65 Å) and 3 In at 3.39 Å", "Ga2": "3 Ga (1 at 2.65 and 2 at 2.81 Å), 1 Mg at 2.81 Å and 5 In at 2.99 to 3.25 Å"}, "lowest_mixture_of_other_formulas": [{"formula": "In", "space_group": "Cmce", "share_of_atoms": 0.4, "formation_energy_eV_per_atom": -0.019, "lies_below_the_elements_reference": true, "structure_is_by_analogy": true}, {"formula": "Ga", "share_of_atoms": 0.367}, {"formula": "Mg2Ga5", "space_group": "I4/mmm", "share_of_atoms": 0.233, "formation_energy_eV_per_atom": -0.137, "structure_is_from": "the Materials Project"}], "energy_above_that_mixture_meV_per_atom": 76}, "notes_on_the_results": {"notes": ["The crystal's relaxation moved far from the starting structure.", "Started from a learned potential's guess instead, DFT relaxes the crystal into another form, which isn't clearly lower.", "No moments survive from a start with parallel spins."]}, "run_times": {"relaxation_and_ground_state": ["The learned potential PET-MAD, first guess at the structure, which DFT may not use (15 atoms): 11 s on 4 vCPUs (AMD EPYC).", "r²SCAN single point, 4 runs (15 atoms): from 12 s (108 k-points, light settings) to 17 s (32 k-points, spin-polarised) on 4 vCPUs (Intel Xeon), summing to 59 s.", "r²SCAN single point, 4 runs (15 atoms): from 9 s (5×5×5 k-mesh, spin-polarised, light settings) to 15 s (7×7×7 k-mesh) on 16 vCPUs (AMD EPYC), summing to 45 s.", "r²SCAN relaxation, 5 runs (15 atoms): from 11 s (50 k-points, 2 steps) to 30 s (162 k-points, 8 steps) on 16 vCPUs, summing to 97 s.", "r²SCAN single point with band energies (15 atoms, 162 k-points, bands at 134 k-points): 18 s on 16 vCPUs (AMD EPYC).", "Together these used 47 vCPU-minutes."]}}